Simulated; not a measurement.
{"formula": "Pb2GeF8", "space_group": "C2/m", "property": "refractive index and optical absorption", "method": {"name": "r²SCAN with spin–orbit coupling, by independent particles, with the shift that would give HSE06's gap without the coupling, and without excitons, local fields or phonons", "program": "dft", "known_error": "In our tests it missed 15 measured gaps of compounds of Tl, Pb or Bi by 0.4 eV on average, mostly too low, and eight refractive indices were 4% too high."}, "notes": ["Each transition is smeared by 0.1 eV, which limits how well an onset is placed.", "In our tests on five halides of Tl or Pb, HSE06's gap with the coupling was 0.4 to 1.0 eV narrower than the measured one.", "The remaining notes are on the crystal's structure and ground state.", "Without spin–orbit coupling, the gap in r²SCAN of a halide of Tl or Pb is typically about 10% too narrow.", "With spin–orbit coupling a gap in r²SCAN is usually too narrow, so it needn't be nearer the real one than the gap without."], "structure": {"cell": {"a": 10.202, "b": 7.461, "c": 4.755, "beta": 108.64}, "sites": [["Pb", "4i", 0.3409, 0, 0.6582], ["Ge", "2a", 0, 0, 0], ["F", "4i", 0.1116, 0, 0.7818], ["F", "4i", 0.4164, 0, 0.1902], ["F", "8j", 0.109, 0.1717, 0.2361]], "relaxed_in": "r²SCAN", "starting_structure": "a calculated one from the Alexandria database"}, "values": {"refractive_index_at_long_wavelengths": 1.66, "electronic_permittivity": 2.74, "refractive_index_at_589_nm": 1.68, "refractive_index_at_589_nm_by_polarisation": {"along b": 1.66, "nearly perpendicular to the bc plane": 1.69, "at 7° from c": 1.69}, "birefringence_at_long_wavelengths": 0.031, "birefringence_at_589_nm": 0.034, "abbe_number": 38, "onset_of_direct_absorption_at_1_per_μm_eV": 5.86, "onset_above_band_gap_eV": 0.15, "onset_of_direct_absorption_at_10_per_μm_eV": 5.94, "direct_absorption_at_589_nm_per_μm": 0, "efficiency_of_an_ideal_solar_cell_0.5_μm_thick_by_direct_absorption_percent": 0.0}, "ground_state": {"method": "r²SCAN", "program": "dft", "energy_above_hull_meV_per_atom": 8, "magnetic_order": "none"}, "notes_on_the_results": {"notes": ["Every transition is moved up by 0.92 eV, which without the coupling would make the least direct gap 6.25 eV, as in HSE06. The coupling narrows r²SCAN's least direct gap by 0.39 eV, to 4.94 eV, which the shift makes 5.86 eV. It narrows r²SCAN's band gap by 0.32 eV, and the same change turns the 6.03 eV in HSE06 into 5.71 eV.", "Up to 13 eV, the mean ε₂, smoothed by 0.1 eV, has peaks of 2.9 at 6.5 eV, 3.0 at 8.3 eV and 2.9 at 9.7 eV.", "Without the coupling, by the same functional and shift, absorption would reach 1 per μm at 6.25 eV, which is 0.22 eV above its band gap of 6.03 eV; the index at 589 nm would be 1.66; the Abbe number would be 44.0; a film's efficiency would be 0.0%."]}, "run_times": {"this_property": ["r²SCAN single point, 2 runs (11 atoms): 9 s (60 k-points) and 29 s (224 k-points) on 4 vCPUs (Intel Xeon).", "HSE06 single point with band energies (11 atoms, 36 k-points, bands at 7 k-points): 11 s on 16 vCPUs (AMD EPYC).", "r²SCAN+SOC single point with band energies (11 atoms, 60 k-points, with a search for the band edges over many further k-points): 19 s on 16 vCPUs (Intel Xeon).", "r²SCAN+SOC single point with independent-particle optics (11 atoms, 96 k-points, 2,592-point k-mesh for the optics, 170 bands): 9.5 min on 16 vCPUs (Intel Xeon).", "r²SCAN single point with independent-particle optics (11 atoms, 96 k-points, 2,592-point k-mesh for the optics, 85 bands): 33 s on 16 vCPUs (AMD EPYC).", "r²SCAN single point with independent-particle optics (11 atoms, 96 k-points, 85 bands, k·p interpolation between the k-points): 66 s on 4 vCPUs (Intel Xeon).", "Together these used 2.9 vCPU-hours."]}}